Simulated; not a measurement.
{"formula": "NbCr2", "space_group": "Fd-3m", "property": "vacancy", "of": {"defect": "Cr vacancy", "charge": 0}, "method": {"name": "r²SCAN supercell, relaxed in a fixed cell", "program": "dft", "known_error": "In 25 pure metals the vacancy's energy was 0.3 eV from the measured one on average and up to 1.1 eV off; no alloy or metallic compound was checked, and of magnetic compounds only two oxides, whose O vacancies were 0.3 and 0.9 eV too high."}, "notes": ["The remaining notes are on the crystal's structure and ground state.", "r²SCAN puts the magnetic metals Cr, Fe and Co too low in energy beside many of their compounds, so one that has been made can seem unstable, most of all where that element is among its competing phases."], "values": {"formation_energy_with_its_atom_put_in_its_element_eV": null, "element_as": null, "change_of_net_moment_muB": null}, "structure": {"origin_choice": 2, "cell": {"a": 6.914}, "sites": [["Nb", "8a", 0.125, 0.125, 0.125], ["Cr", "16d", 0.5, 0.5, 0.5]], "relaxed_in": "r²SCAN", "starting_structure": "a measured one from the Crystallography Open Database"}, "ground_state": {"method": "r²SCAN", "program": "dft", "energy_above_hull_meV_per_atom": 151, "magnetic_order": "none"}, "notes_on_the_results": {"notes": ["Its energy isn't settled. It changes the moments of atoms over 5.5 Å away by up to 0.5 μB, so either its own holes or electrons have settled far from it, or the whole supercell has turned magnetic. In a supercell of 48 atoms that repeats every 9.8 Å, the calculation gave 2.50 eV for the vacancy, against antiferromagnetic bcc Cr (space group Im-3m). The cell's net moment changed by 0.29 μB. A lone vacancy's energy in this crystal may be very different, so nothing here counts as a value. A learned potential (PET-OMat) gave DFT its first guess."]}, "run_times": {"this_property": ["The learned potential PET-OMat, relaxations of a supercell with a vacancy (47 atoms, 1 defect position): 32 s on 16 vCPUs (AMD EPYC).", "r²SCAN relaxation in a fixed cell, 3 runs (3×3×3 k-mesh): from 85 s (48 atoms, 4 steps) to 5.2 min (47 atoms, spin-polarised, 4 steps) on 16 vCPUs, summing to 10 min.", "r²SCAN single point, 5 runs (47 atoms, spin-polarised): from 4.7 min to 20 min (both of those: 3×3×3 k-mesh) on 16 vCPUs (Intel Xeon), summing to 75 min.", "r²SCAN single point, 2 runs (6 atoms): 3 s (6×6×6 k-mesh) and 8 s (12×12×12 k-mesh) on 4 vCPUs (Intel Xeon).", "r²SCAN single point (47 atoms, 6×6×6 k-mesh, spin-polarised): 6.2 min on 32 vCPUs (AMD EPYC).", "Together these used 26 vCPU-hours.", "Its runs, timed or not, include those on the perfect crystal, but not any shared ones behind its element's energy."]}}